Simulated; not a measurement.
{"formula": "MgAl2C2", "space_group": "P-3m1", "property": "point defect", "of": {"defect": "interstitial H"}, "method": {"name": "r²SCAN supercell at one k-point, searched from several starting structures in PBEsol, corrected for its size, and set against HSE06's band edges", "program": "VASP 6.6.1, with our DFT code for the band edges and the permittivity, and pydefect 0.10.1 for the correction", "known_error": "Hydrogen's levels were 0.07 eV from measured ones on average in eight semiconductors; formation energies were 0.5 eV off for Schottky and Frenkel pairs, nearly all in halides, and a like calculation of neutral oxygen vacancies was 0.8 eV off."}, "notes": ["Charges from +1 to −1 were calculated, in a supercell of 90 atoms whose images lie 10.1 Å apart. There, at one mean-value k-point, away from Γ, VASP relaxed ten defect structures with PBEsol, and then, with r²SCAN, the best at each charge that the defect held. A relaxation stops, often at its first step in the second functional, once it is predicted to gain under 4 meV more in the first or 8 meV in the second, and that gain is counted. One that runs out of steps may have up to 50 meV left. The size correction (after Kumagai and Oba) uses a static permittivity of 15 to 30 by axis.", "Aligned by the mean electrostatic potential, HSE06's valence-band top lies 0.42 eV below r²SCAN's, and its conduction-band bottom 0.04 eV below r²SCAN's, whose gap is 2.12 eV with the supercell's settings. Unless it is said below, a deep level stays put while those edges move, so its depth changes by that edge's shift.", "H₂ is taken as no richer than at 1000 K and 1 bar, and all else is at 0 K.", "Only its likeliest places were calculated, so a lower one may have been missed. Only the nearest neighbours are listed, so longer bonds may be left out. HSE06 often makes so wide a gap too narrow, by a few tenths of an eV or, in the widest, by over 2 eV, so levels may lie further from one edge or both than is given, and one just inside the true gap may be missed. The edges' error also passes into the formation energies of charged states, and of those with a shallow or localised carrier.", "The remaining notes are on the crystal's structure and ground state.", "The gap in r²SCAN is typically 20 to 30% too narrow, by our tests."], "structure": {"cell": {"a": 3.373, "c": 5.785}, "sites": [["Mg", "1a", 0, 0, 0], ["Al", "2d", "1/3", "2/3", 0.3506], ["C", "2d", "1/3", "2/3", 0.7296]], "relaxed_in": "r²SCAN", "starting_structure": "a measured one from the Crystallography Open Database"}, "values": {"host_band_gap_eV": 2.49, "stable_charges": [1, -1], "transition_levels": [{"charges": "+1/-1", "above_valence_band_eV": 1.82, "below_conduction_band_eV": 0.67}], "formation_energy_with_fermi_level_at_valence_band_top_eV": {"+1": 0.18, "-1": 3.83}, "formation_energy_with_fermi_level_in_mid_gap_eV": 1.43, "growth_for_these_energies": {"favours_the_defect": "most", "chemical_potentials_from_elements_at_0_K_eV": {"H": -0.71}, "in_equilibrium_with": ["H₂ gas at 1000 K and 1 bar"]}}, "ground_state": {"method": "r²SCAN", "program": "our DFT code", "energy_above_hull_meV_per_atom": 0, "magnetic_order": "none"}, "notes_on_the_results": {"notes": ["The level (+1/−1) takes more than one electron at once (negative U), and there the charge 0 lies 0.66 eV higher by a hydrogen-like estimate.", "At a charge of +1, it has 1 C at 1.11 Å. At a charge of −1, it has 6 Al at 2.05 to 2.09 Å and 6 C at 2.43 Å."]}, "run_times": {"this_property": ["Our DFT code, r²SCAN single point (5 atoms, 196 k-points): 5 s on 4 vCPUs (AMD EPYC).", "Our DFT code, HSE06 single point with band energies (5 atoms, 196 k-points, bands at 3 k-points): 16 s on 16 vCPUs (AMD EPYC).", "Our DFT code, r²SCAN single point with band energies (5 atoms, 375 k-points, bands at 4 k-points): 3 s on 4 vCPUs (Intel Xeon 6975P-C).", "Our DFT code, r²SCAN DFPT Γ-point phonons, permittivity and Born charges with their ground state (5 atoms, 196 k-points, further k-points of its own for the field's response): 10 s on 4 vCPUs (AMD EPYC 9R45).", "pydefect, finite-size charge corrections, 11 runs: 1 to 3 s each on 4 vCPUs (AMD EPYC), summing to 20 s.", "Its runs, timed or not, include those on the perfect crystal, and any on an element, but not those behind its hull of competing phases."]}}